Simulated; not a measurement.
{"formula": "Y4CP", "space_group": "C2/c", "property": "magnetic moments under pressure", "method": {"name": "r²SCAN+rVV10, from cells of slightly less and more volume with the shape and atoms relaxed, at 0 K", "program": "dft", "known_error": "In our tests of r²SCAN on three strongly magnetic metals, the net moment's fall with pressure was within 12% of the measured one in two of them, but three times too small in YFe₂, and in 29 crystals whose d ln m/d ln V was 1 or more, another meta-GGA found no magnetic order in half, and typically differed by a factor of two in the rest."}, "caution": "The crystal's structure or ground state is in some doubt; see the notes after the results.", "structure": {"cell": {"a": 7.649, "b": 14.853, "c": 6.463, "beta": 124.89}, "sites": [["Y", "8f", 0.2119, 0.1847, 0.2347], ["Y", "8f", 0.2263, 0.0557, 0.7225], ["C", "4e", 0, 0.0641, 0.25], ["P", "4e", 0, 0.5733, 0.25]], "relaxed_in": "r²SCAN+rVV10", "starting_structure": "a calculated one from the Alexandria database"}, "values": {"log_moment_slope_with_log_volume": -0.46, "hydrostatic_bulk_modulus_GPa": 59.5}, "ground_state": {"method": "r²SCAN+rVV10", "program": "dft", "energy_above_hull_meV_per_atom": 72, "magnetic_order": "ferromagnetic", "kind_of_order_is_decided_in_this_method": false}, "notes_on_the_results": {"notes": ["With 2% less and more volume (steps of 0.02 in ln V), and the shape and atoms relaxed, in the same magnetic order, the pressure changes by +1.22 and −1.15 GPa, which is a bulk modulus of 59.5 GPa. Each 1% of volume changes a by 0.26%, b by 0.49% and c by 0.28%, and the angles too.", "The integral of the spin density's size, which is 0.17 μB per atom, changes by +1.08% when squeezed and by −0.76% when stretched, so d ln m/d ln V is −0.46. The net moment changes by +0.023 and −0.024 μB per formula unit.", "The remaining notes are on the crystal's structure and ground state.", "The magnetic order is undecided, since a rougher run with opposed spins, which are slight within the atomic spheres, ended near or below parallel spins and wasn't followed up. DFT often gives a metal weak moments that the real one lacks, so this one's may not be real."]}, "run_times": {"this_property": ["r²SCAN+rVV10 relaxation in a fixed cell, 7 runs (12 atoms, 320 k-points, spin-polarised): from 62 s (3 steps) to 3.5 min (4 steps) on 16 vCPUs, summing to 17 min."]}}